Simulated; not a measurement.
{"step": "MoO2(acac)2* + O* → MoO2(acac)* + CH3C(O)2CHC(CH3)O*", "covered_by": "O*, 13 in the cell, or 7.8 a nm²", "abbreviations": {"acac": "acetylacetonate, C5H7O2"}, "face": "Mo(321)", "about": "Part of a network of reactions for the thermal atomic layer deposition of Mo on itself. The slab was cut from the crystal at rev-vdW-DF2's lattice (a = 3.149 Å), and is 8.2 Å thick, with its lowest 45% of atoms held. It has narrow (110) terraces, between close-packed steps. In rev-vdW-DF2's tests of this slab with Cl, CO and an adatom, a finer k-mesh than the energies' moved an energy of adsorption by up to 0.02 eV (0.9%), a wider cell (where the site was the same) by 0.010 eV (0.5%), and more held layers by 0.007 eV (0.4%), where the percentages are of those energies' mean size.", "method": "Plane-wave PAW DFT in our DFT code. rev-vdW-DF2 made the structures and vibrations, from starts that learned potentials proposed, and r²SCAN+rVV10, optB88-vdW and RPBE are single points on those structures. optB88-vdW is close kin to rev-vdW-DF2, so their agreement shows little. RPBE has no dispersion, so it binds large fragments too weakly, to the slab and to each other. A star marks what is adsorbed. Energies are electronic, with no zero-point energy unless they say so. PET-MAD ran with D3 dispersion. The slab is Mo99, with its lowest 45 atoms held, in a cell of 1.67 nm² by 27.5 Å, with a dipole correction. Its k-mesh is 2×2 shifted for structures and 2×2 shifted for energies, which are extrapolated from a Gaussian smearing of 0.2 eV. Each energy had a search for lower electronic states. rev-vdW-DF2's also tested for a magnet, and the other methods have spin only where it found one. In a bond or a structure the slab's atoms are marked (s) and the layer's (l), and z is from the slab's highest atom under the layer alone. Atoms count as bonded within 1.22 times the sum of their covalent radii plus 0.1 Å, and hollows of different stacking aren't told apart. Wavenumbers are with the slab held still, so by the reduced mass the stretch of a bond to one of its atoms is too low, by up to about half where that atom is much the lighter. The layer is held still too, so the stretch of a heavy atom's bond to one of its light atoms can be several times too low. The layer's copies are spectators, and whatever the equation names is added to them. Every structure has that same count, which stay whole on the slab but are arranged anew, and its energy is taken against the layer alone, as its own search arranged it, which needn't be the lowest way. What is added can squeeze the spectators into the rest of a small cell, which can cost more than on a wide face at this coverage. Only a metal atom that is added, bare or in a complex, may bond to spectators, and not if one of its ligands is their like. Any other bond to one counts as another species, and so as another step. Whether such a layer would form, or last at a process's temperature, isn't tested here. Each reactant and product is at its lowest found, in a cell of its own with the whole layer. But MoO2(acac)2* was sought by landing the free molecule, so a lower form may lie behind a barrier. A path may pass through such a form, and the values still count from the given one.", "the_layer_alone_in_rev-vdW-DF2": {"copies_by_their_bonds": {"O to 3 Mo": 13}}, "search": "The learned potential PET-MAD began 64 scans, and refined the lowest. DFT tried 3 of its lowest paths, and a lower one may exist. Moves between sites, of the spectators too, are taken to be faster than the step.", "known_errors": ["Against 15 barriers of small molecules on Ru, Rh, Ir and NiAl, derived from measurements (three are those of functionals that match molecular beams, one of them RPBE), the mean absolute error was 0.41 eV (46% of the mean size) in rev-vdW-DF2, 0.50 (55%) in r²SCAN+rVV10, 0.35 (39%) in optB88-vdW and 0.16 (18%) in RPBE. On average rev-vdW-DF2 put the 7 from the gas 0.56 eV (77%) too low, the 5 splittings on the surface 0.29 eV (31%) too low and the 3 recombinations 0.28 eV (22%) too high. In rev-vdW-DF2, 29 differences between them of over 0.2 eV (0.87 on average) were 58% off, and 86% had the right sign. So rev-vdW-DF2 missed our pass mark (0.2 eV and 25%, with differences under 50% off and 85% right in sign). RPBE met it. Trends between faces are barely tested. No measured case had a halogen, a precursor or a large ligand, or was on Mo or a silicide.", "In all 26 whole reactions that were checked against tabulated enthalpies (of metal halides, carbonyls and RuO₄), all four methods put the way from the gaseous precursor to the film too far uphill, by a mean 1.6 to 1.9 eV a molecule (47% to 57% of the mean size). Their spread doesn't show this error, and how it's shared among the steps is unknown.", "That check is of clean faces. Among spectators only two values were checked, water's binding among O on Ru and CO's barrier to burning among O on Rh (with 0.44 of a layer, against the measured 0.5), and the mean absolute error was 0.18 eV (20% of the mean size) in rev-vdW-DF2, 0.33 (37%) in r²SCAN+rVV10, 0.18 (21%) in optB88-vdW and 0.27 (30%) in RPBE. These are too few for a pass.", "A lower arrangement may exist. A fragment that is no step's reactant has seldom had such a start.", "Of 161 random states and tops on covered faces, a search twice as long from another seed found one lower by over 0.1 eV for 29 (18%), by 1.12 eV at most, and only a higher one for 25. It found one for 1 of the 2 that had none.", "In 14 random cases with no spin in the narrower cells, VASP's r²SCAN+rVV10 gave the saddles' heights over their two ends within 0.008 eV of this program's on average (1.0% of their mean size), and 0.04 eV at worst."], "outcome": "On the lowest proposed path DFT couldn't converge this step's saddle, so the barrier is only an estimate, which may be too high or too low. The top is no stationary point: DFT relaxed it with its reacting coordinates held where PET-MAD's path was highest, and with springs on any other bond within the adsorbate that was about to part. Its distances from the slab were held too, as a first relaxation slid away from that point or was otherwise unsound. ", "in_rev-vdW-DF2": {"apart": {"MoO2(acac)2*": "O to 2 Mo; O to 3 Mo", "O*": "O to 3 Mo"}, "at_the_top": {"bonds_to_the_slab_Å": {"Mo1–Mo(s)": [2.66, 2.79, 3.02], "O7–Mo(s)": [2.14, 2.17, 2.22], "O15–Mo(s)": [2.11, 2.12], "O30–Mo(s)": [1.99], "O31–Mo(s)": [1.99, 2.08, 2.17], "O32–Mo(s)": [2.14, 2.18, 2.45]}, "own_bonds_Å": {"C2–C6": 1.51, "C6–O7": 1.46, "C6–C8": 1.48, "C8–C10": 1.35, "C10–C11": 1.5, "C10–O15": 1.35, "C16–C20": 1.5, "Mo1–O21": 2.04, "C20–O21": 1.3, "C20–C22": 1.39, "C22–C24": 1.41, "C24–C25": 1.5, "Mo1–O29": 2.06, "C24–O29": 1.27, "Mo1–O30": 1.85, "Mo1–O31": 1.9, "C6–O32": 1.45}, "bader_charge_e": -2.53, "bader_charges_e": {"Mo1": 1.68, "C2": 0.03, "C6": 0.81, "O7": -1.08, "C8": -0.02, "C10": 0.55, "C11": 0.04, "O15": -1.15, "C16": 0.02, "C20": 0.71, "O21": -1.12, "C22": -0.03, "C24": 0.78, "C25": 0.02, "O29": -1.11, "O30": -0.89, "O31": -1.14, "O32": -1.05}, "work_function_eV": {"the_layer_alone": 4.84, "with_it": 3.89}, "wavenumbers_cm-1": "21 35 52 68 83 95 105 115 122 145 152 157 185 189 196 205 227 239 242 246 252 254 277 291 330 348 379 388 408 411 419 443 444 459 497 529 536 570 584 596 616 640 659 664 687 746 754 777 801 888 933 941 955 1004 1007 1008 1017 1019 1020 1035 1062 1169 1188 1198 1271 1325 1342 1346 1354 1358 1361 1408 1414 1418 1420 1422 1423 1426 1440 1513 1548 1598 2952 2952 2957 2960 3011 3016 3021 3023 3047 3052 3054 3063 3088 3121", "to_the_nearest_spectators_Å": ["H4–O(l) 2.27", "O31–O(l) 2.60", "O32–O(l) 2.75"]}}, "notes": ["MoO2(acac)2* is bound differently on the clean face (Mo to 6 Mo; O to 2 Mo (×3); C to 1 Mo; C to 3 Mo; H to 1 Mo; C to 2 Mo; O to 3 Mo), so the two faces' values are of unlike states.", "Some of the clean face's values are from a cell of another width.", "The two faces' tops are bound in unlike ways, so their difference includes a change of path."], "doubts": ["Some of these results are doubtful; see the notes after them."], "notes_on_the_results": {"doubts": ["In rev-vdW-DF2 1 of 5 starts of MoO2(acac)2* on the clean face didn't stay as they were. The lowest of those became MoO(acac)2* + O*, 1.25 eV above the given state, which may be short-lived.", "On the clean face, the new bond has already formed in the minimum before the top. DFT didn't follow the way there, so the barrier may be too low."]}, "run_times": ["a search for a fragment's layers with the learned potential PET-MAD (139 atoms): 3,742 s on 16 vCPUs (AMD EPYC).", "anneals by molecular dynamics, and relaxations with a learned potential, and not DFT (112 atoms): 107 s on one shared H100.", "relaxations with a learned potential, and not DFT (112 atoms): 1 s on one shared H100.", "rev-vdW-DF2 relaxation of a slab in our DFT code, 4 runs (112 atoms): 113 to 196 s each on 16 vCPUs (AMD EPYC).", "rev-vdW-DF2 single point on a slab in our DFT code, with a search for lower electronic states, 4 runs (112 to 144 atoms): 52 to 1,793 s each on 16 vCPUs (AMD EPYC, Intel Xeon).", "a search for a fragment's poses with the learned potential PET-MAD (130 atoms): 2,681 s on 16 vCPUs (Intel Xeon).", "a search for a step's saddles with the learned potential PET-MAD, 2 runs (131 to 144 atoms): 5,708 to 6,359 s each on 16 vCPUs (AMD EPYC, Intel Xeon).", "a search for a fragment's poses among spectators with the learned potential PET-MAD (143 atoms): 2,840 s on 16 vCPUs (Intel Xeon).", "rev-vdW-DF2 search for a saddle and its ends in our DFT code, with the learned potential PET-MAD choosing the steps (144 atoms): 14,706 s on 16 vCPUs (AMD EPYC).", "r²SCAN+rVV10 single point on a slab in our DFT code, with a search for lower electronic states, 2 runs (112 to 144 atoms): 417 to 910 s each on 16 vCPUs (Intel Xeon).", "optB88-vdW single point on a slab in our DFT code, with a search for lower electronic states, 2 runs (112 to 144 atoms): 109 to 253 s each on 16 vCPUs (Intel Xeon).", "RPBE single point on a slab in our DFT code, with a search for lower electronic states, 2 runs (112 to 144 atoms): 57 to 60 s each on 16 vCPUs (AMD EPYC).", "rev-vdW-DF2 relaxation of a held top in our DFT code, with the learned potential PET-MAD choosing the steps (144 atoms): 440 s on 16 vCPUs (Intel Xeon).", "rev-vdW-DF2 force constants of an adsorbate by finite differences in our DFT code, 6 runs (144 atoms): 1,600 to 4,972 s each on 16 vCPUs (Intel Xeon)."]}